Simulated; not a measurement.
{"formula": "Ca2IrZn7", "space_group": "P-4m2", "property": "electric field gradients and quadrupole couplings", "method": {"name": "r²SCAN", "program": "dft", "known_error": "These runs use's own PAW data, which differ from the ground state's."}, "notes": ["The gradients are for atoms at rest. Vzz is the tensor's principal value of largest size. A coupling is the size of eQVzz/h, for the isotope's tabulated quadrupole moment Q (Stone, IAEA, INDC(NDS)-0833, 2021). A site's number counts its element's sites in the structure's order.", "Spin–orbit coupling is left out, which can move the gradients at and beside Ir. In our tests it moved some heavy elements' by next to nothing, and Bi's in Bi₂Se₃ by over half."], "caution": "Some of these results are doubtful; see the notes after them.", "values": {"sites": {"Ca": {"Vzz_1e21_V_per_m2": 0.25, "asymmetry": 0.83, "isotope": "43Ca", "quadrupole_coupling_size_MHz": 0.249, "highest_NQR_line_MHz": 0.049}, "Ir": {"Vzz_1e21_V_per_m2": -5.06, "asymmetry": 0.0, "Vzz_axis": "along c", "isotope": "191Ir", "quadrupole_coupling_size_MHz": 99.9, "highest_NQR_line_MHz": 50.0}, "Zn1": {"Vzz_1e21_V_per_m2": 4.08, "asymmetry": 0.0, "isotope": "67Zn", "quadrupole_coupling_size_MHz": 12.0, "highest_NQR_line_MHz": 3.61}, "Zn2": {"Vzz_1e21_V_per_m2": -2.93, "asymmetry": 0.0, "isotope": "67Zn", "quadrupole_coupling_size_MHz": 8.64, "highest_NQR_line_MHz": 2.59}, "Zn3": {"Vzz_1e21_V_per_m2": -2.99, "asymmetry": 0.0, "isotope": "67Zn", "quadrupole_coupling_size_MHz": 8.81, "highest_NQR_line_MHz": 2.64}, "Zn4": {"Vzz_1e21_V_per_m2": -2.43, "asymmetry": 0.26, "isotope": "67Zn", "quadrupole_coupling_size_MHz": 7.17, "highest_NQR_line_MHz": 2.12}, "Zn5": {"Vzz_1e21_V_per_m2": 6.84, "asymmetry": 0.17, "isotope": "67Zn", "quadrupole_coupling_size_MHz": 20.2, "highest_NQR_line_MHz": 6.01}}}, "structure": {"cell": {"a": 4.019, "c": 11.141}, "sites": [["Ca", "2g", 0, 0.5, 0.247], ["Ir", "1a", 0, 0, 0], ["Zn", "1b", 0.5, 0.5, 0], ["Zn", "1c", 0.5, 0.5, 0.5], ["Zn", "1d", 0, 0, 0.5], ["Zn", "2g", 0, 0.5, 0.64], ["Zn", "2g", 0, 0.5, 0.8639]], "relaxed_in": "r²SCAN", "starting_structure": "a calculated one from the Alexandria database"}, "ground_state": {"method": "r²SCAN", "program": "dft", "energy_above_hull_meV_per_atom": 65, "magnetic_order": "none"}, "notes_on_the_results": {"notes": ["By Löwdin's projections in the DFT code, Ir's d orbitals hold 8.55 electrons, and dxy + dx²−y² − (dxz + dyz)/2 − dz² is −0.06, with z along the axis of Vzz. These counts move charge from anions to cations, so they compare only between sites with like neighbours, and to about 0.03 electron. A positive imbalance makes Vzz more positive, but uneven p orbitals, which aren't counted, often outweigh it.", "The gradient at Ir is less sure than the known error says.", "At Ca, Zn1, Zn2, Zn3, Zn4 and Zn5, a coarser mesh of k-points may change the gradient by up to a quarter, or by 0.04 × 10²¹ V/m² where it is small.", "Where the asymmetry is near 1, Vzz's sign and axis say little."]}, "run_times": {"this_property": ["r²SCAN single point with electric field gradients (10 atoms, 2,250 k-points): 2.8 min on 4 vCPUs (Intel Xeon).", "r²SCAN single point with electric field gradients on a coarser k-mesh as a check (10 atoms, 968 k-points): 56 s on 4 vCPUs (Intel Xeon).", "r²SCAN single point (10 atoms, 486 k-points): 33 s on 4 vCPUs (AMD EPYC).", "Together these used 17 vCPU-minutes."]}}